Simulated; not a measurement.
{"step": "Al(CH3)I* → AlI* + CH3*", "face": "θ-CuAl₂(101)", "about": "Part of a network of reactions for the thermal atomic layer deposition of CuAl2 on itself. The slab was cut from the crystal at rev-vdW-DF2's lattice (a = 6.044, c = 4.870 Å), and is 6.3 Å thick, with its lowest 42% of atoms held and Al and Cu outermost. In rev-vdW-DF2 its surface energy is 20% above that of the lowest face that was tried, (001), at chemical potentials midway between those of the film's equilibria with its two neighbouring solids. In rev-vdW-DF2's tests of this slab with Cl, CO and an adatom, a finer k-mesh than the energies' moved an energy of adsorption by up to 0.03 eV (2.5%), a wider cell (where the site was the same) by 0.01 eV (1.1%), and more held layers by 0.11 eV (10.4%), where the percentages are of those energies' mean size. By rev-vdW-DF2's static energies this ending would take up more Al even at the film's Al-poor limit, so a lone fragment here binds to a face that would probably be partly covered. The film is taken to be this form of the crystal, though it may grow in another, or be amorphous.", "method": "Plane-wave PAW DFT in our DFT code. rev-vdW-DF2 made the structures and vibrations, from starts that learned potentials proposed, and r²SCAN+rVV10, optB88-vdW and RPBE are single points on those structures. optB88-vdW is close kin to rev-vdW-DF2, so their agreement shows little, and RPBE has no dispersion, so it binds large fragments too weakly. A star marks what is adsorbed. Each fragment is alone in its cell on a clean face, where a film that grows is crowded and rough. Energies are electronic, with no zero-point energy unless they say so. The slab is Al48Cu24, with its lowest 30 atoms held, in a cell of 1.41 nm² by 25 Å, with a dipole correction. Its k-mesh is 2×2 shifted for structures and 3×3 shifted for energies, which are extrapolated from a Gaussian smearing of 0.2 eV. Each energy had a search for lower electronic states. rev-vdW-DF2's also tested for a magnet, and the other methods have spin only where it found one. Wavenumbers are with the slab held still, so by the reduced mass the stretch of a bond to one of its atoms is too low, by up to about half where that atom is much the lighter. Reactants and products are each at their lowest found, and apart, from runs that aren't among those timed here. Atoms count as bonded within 1.22 times the sum of their covalent radii plus 0.1 Å, and hollows of different stacking aren't told apart.", "search": "The learned potential PET-MAD began 18 scans and 40 guesses with the bonds half made, and refined the lowest, which it also tried at 24 other places. Another learned potential climbed from 32 copies of the lowest tops. DFT tried 2 of the lowest paths, and a lower one may exist. Moves between sites and conformers are taken to be faster than the step. One calculator jumped between all these structures, which is the likely cause of any warning on its trajectory's energy.", "known_errors": ["Against 15 barriers of small molecules on Ru, Rh, Ir and NiAl, derived from measurements (three are those of functionals that match molecular beams, one of them RPBE), the mean absolute error was 0.41 eV (46% of the mean size) in rev-vdW-DF2, 0.50 (55%) in r²SCAN+rVV10, 0.35 (39%) in optB88-vdW and 0.16 (18%) in RPBE. On average rev-vdW-DF2 put the 7 from the gas 0.56 eV (77%) too low, the 5 splittings on the surface 0.29 eV (31%) too low and the 3 recombinations 0.28 eV (22%) too high. In rev-vdW-DF2, 29 differences between them of over 0.2 eV (0.87 on average) were 58% off, and 86% had the right sign. So rev-vdW-DF2 missed our pass mark (0.2 eV and 25%, with differences under 50% off and 85% right in sign). RPBE met it. Trends between faces are barely tested. No measured case had a halogen, a precursor or a large ligand, or was on Mo or a silicide.", "In all 26 whole reactions that were checked against tabulated enthalpies (of metal halides, carbonyls and RuO₄), all four methods put the way from the gaseous precursor to the film too far uphill, by a mean 1.6 to 1.9 eV a molecule (47% to 57% of the mean size). Their spread doesn't show this error, and how it's shared among the steps is unknown.", "A random 162 steps were searched again on PET-MAD alone, about three times as hard and from another seed. In rev-vdW-DF2 its top was over 0.1 eV lower (about 14% of a typical barrier) in 24, and that much higher in 11. Only 10 of the lower ones were converged saddles that lead to the products, and those were at most 0.5 eV lower.", "As a test of the program alone, VASP made r²SCAN+rVV10 single points on the same structures for 1099 steps of smaller fragments without spin. Its barriers differed from our DFT code's by a mean 0.004 eV (0.6% of their mean size), and by at most 0.03."], "outcome": "The top is a saddle that was converged on DFT's forces, with a negative curvature along its mode. DFT relaxations from its two sides gave the structures before and after it. Those could stop at 0.05 eV/Å, so either may be a shelf and no true minimum.", "top_above_the_reactants_eV": {"rev-vdW-DF2": 0.72, "r²SCAN+rVV10": 0.71, "optB88-vdW": 0.8, "RPBE": 0.71, "range": "0.09 eV, 12% of their mean size (0.09 eV without RPBE)"}, "reaction_energy_eV": {"rev-vdW-DF2": 0.15, "r²SCAN+rVV10": 0.06, "optB88-vdW": 0.21, "RPBE": 0.02, "range": "0.19 eV, 173% of their mean size (0.15 eV without RPBE)", "signs": "too near zero to tell"}, "rates": {"about": "By transition-state theory, at kT/h over the highest in free energy of the top and the two sides, with no tunnelling, diffusion or count of equivalent paths. Where two fragments meet, a constant is per site, and is to be multiplied by both coverages. The adsorbate's atoms vibrate harmonically on a rigid slab, with imaginary modes and those under 50 cm⁻¹ raised to that, which understates the entropy of what is loosely bound.", "°C": [200, 300, 400], "forward": {"rev-vdW-DF2_zero_point_change_to_the_top_eV": -0.02, "rev-vdW-DF2_prefactor_over_the_top_at_300_°C_per_s": "4.1e+11", "log10_rate_constant_per_s": {"rev-vdW-DF2": [4.2, 5.5, 6.4], "r²SCAN+rVV10": [4.3, 5.6, 6.5], "optB88-vdW": [3.3, 4.8, 5.8], "RPBE": [4.2, 5.5, 6.4], "range": [1.0, 0.8, 0.7], "range_without_RPBE": [1.0, 0.8, 0.7]}}, "backward": {"rev-vdW-DF2_zero_point_change_to_the_top_eV": -0.01, "rev-vdW-DF2_prefactor_over_the_top_at_300_°C_per_s": "7.1e+11", "log10_rate_constant_per_s": {"rev-vdW-DF2": [5.9, 6.9, 7.7], "r²SCAN+rVV10": [5.0, 6.2, 7.0], "optB88-vdW": [5.6, 6.7, 7.5], "RPBE": [4.6, 5.9, 6.8], "range": [1.3, 1.0, 0.9], "range_without_RPBE": [0.9, 0.7, 0.7]}}}, "in_rev-vdW-DF2": {"apart": {"Al(CH3)I*": "Al to 1 Al and 1 Cu; I to 1 Al", "AlI*": "Al to 5 Al and 1 Cu", "CH3*": "C to 1 Al"}, "along_the_path": {"before": {"eV_against_the_top_on_the_structures_mesh": -0.01, "parting_Al1–C2_Å": 2.23, "bonded": "Al to 4 Al and 1 Cu; C to 1 Al"}, "top": {"eV_against_the_top_on_the_structures_mesh": 0.0, "parting_Al1–C2_Å": 2.43, "bonded": "Al to 4 Al and 1 Cu; C to 1 Al"}, "after": {"eV_against_the_top_on_the_structures_mesh": -0.35, "parting_Al1–C2_Å": 4.29, "bonded": "Al to 3 Al and 2 Cu; C to 1 Al"}}, "at_the_top": {"bonds_to_the_slab_Å": {"Al1–Cu(s)": [2.48], "Al1–Al(s)": [2.79, 2.82, 2.83, 2.97], "C2–Al(s)": [2.07]}, "own_bonds_Å": {"Al1–C2": 2.43, "C2–H3": 1.1, "C2–H4": 1.1, "C2–H5": 1.11, "Al1–I6": 2.56}, "bader_charge_e": -0.33, "bader_charges_e": {"Al1": 1.15, "C2": -0.89, "H3": 0.02, "H4": 0.05, "H5": 0.03, "I6": -0.69}, "work_function_eV": {"clean": 4.6, "with_it": 4.73}, "d_band_centre_of_the_bonded_atoms_when_clean_eV": -3.3, "largest_move_of_a_slab_atom_Å": 0.65, "wavenumbers_cm-1": "49i 17 58 77 135 158 201 227 326 397 494 632 1182 1356 1363 2821 2927 3022", "structure_Å": "Al1 0.00 0.00 1.08; C2 -1.19 -1.99 1.83; H3 -0.16 -2.13 2.20; H4 -1.79 -1.49 2.61; H5 -1.55 -3.04 1.75; I6 -0.20 1.02 3.42; Al(s) 0.10 -0.23 -1.88; Al(s) -1.95 1.24 -0.55; Cu(s) 2.09 -0.30 -0.22; Al(s) -1.96 -1.67 -0.07; Al(s) 1.27 2.19 -0.09"}}, "run_times": ["a search for a fragment's poses with the learned potential PET-MAD (78 atoms): 422 s on 16 vCPUs (AMD EPYC).", "a search for a step's saddles with the learned potential PET-MAD (78 atoms): 1,389 s on 16 vCPUs (AMD EPYC).", "rev-vdW-DF2 search for a saddle and its ends in our DFT code, with the learned potential PET-MAD choosing the steps (78 atoms): 855 s on 16 vCPUs (Intel Xeon).", "rev-vdW-DF2 relaxation of a slab in our DFT code (72 atoms): 53 s on 16 vCPUs (Intel Xeon).", "rev-vdW-DF2 single point on a slab in our DFT code, with a search for lower electronic states, 3 runs (72 to 78 atoms): 18 to 295 s each on 16 vCPUs (AMD EPYC, Intel Xeon).", "r²SCAN+rVV10 single point on a slab in our DFT code, with a search for lower electronic states, 2 runs (72 to 78 atoms): 128 to 322 s each on 16 vCPUs (AMD EPYC, Intel Xeon).", "optB88-vdW single point on a slab in our DFT code, with a search for lower electronic states, 2 runs (72 to 78 atoms): 32 to 41 s each on 16 vCPUs (AMD EPYC, Intel Xeon).", "RPBE single point on a slab in our DFT code, with a search for lower electronic states, 2 runs (72 to 78 atoms): 27 to 41 s each on 16 vCPUs (AMD EPYC).", "searches for saddles and their ends with a learned potential, and not DFT (78 atoms): 32 s on one shared H100.", "rev-vdW-DF2 force constants of an adsorbate by finite differences in our DFT code (78 atoms): 1,358 s on 16 vCPUs (Intel Xeon)."]}